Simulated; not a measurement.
{"formula": "YPd3S4", "space_group": "Pm-3n", "property": "Bader charges", "method": {"name": "r²SCAN, with Bader's analysis of the density", "program": "our DFT code", "known_error": "In our tests on over 100 crystals, our DFT code's and VASP's mean charges of an element differed by 0.01 e in the median, and by about 0.3 e at most, in perchlorates, where our DFT code's match a calculation with all the electrons."}, "notes": ["A Bader charge is not an oxidation state: in a salt it's usually smaller, and in an alloy it also counts how the atoms share the space.", "Our own script averages the atoms' charges, and gives any maximum of the density on a bond between two like atoms of a non-metal or metalloid to those atoms.", "Electrons between the atoms, as in an electride, count as an atom's unless the density has a maximum there."], "structure": {"cell": {"a": 6.672}, "sites": [["Y", "2a", 0, 0, 0], ["Pd", "6c", 0.25, 0, 0.5], ["S", "8e", 0.25, 0.25, 0.25]], "relaxed_in": "r²SCAN", "starting_structure": "a calculated one from the Materials Project"}, "values": {"mean_charges_e": {"Y": 2.07, "Pd": 0.3, "S": -0.74}, "mean_basin_volumes_Å3": {"Y": 14.4, "Pd": 18.1, "S": 19.9}}, "ground_state": {"method": "r²SCAN", "program": "our DFT code", "energy_above_hull_meV_per_atom": 4, "magnetic_order": "none"}, "run_times": {"this_property": ["Our DFT code, r²SCAN single point with Bader charges (16 atoms, 500 k-points): 18 s on 4 vCPUs (Intel Xeon)."]}}